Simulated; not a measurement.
{"material": "amorphous Hf₆₇Mg₃₃ oxide", "family": "amorphous high-κ oxides", "design": {"base": "Hf", "second": "Mg", "second_percent": 33, "third": null, "third_percent": 0, "fourth": null, "fourth_percent": 0, "nitrogen": 0}, "nominal_atomic_percent": {"Hf": 25.09, "Mg": 12.36, "O": 62.55}, "method": "One cell of this glass, which learned potentials quenched from the melt and DFT then relaxed. One cell's values scatter about the glass's. Springs kept the hot anions from pairing. So fast a quench leaves more disorder than a real glass has, and the composition may really crystallise or unmix. VASP then calculated the cells in r²SCAN+rVV10 at one k-point, without spin. A cell counts as relaxed if no force is over 0.15 eV/Å. A learned potential proposes how the ions follow a strain or a field, and directions in which it slides are pinned. That can leave one cell's modulus a fifth too high. The moduli are Voigt's averages, an upper bound. Neighbours are counted within 1.32 times the cation's usual distance to its three nearest anions, and their means are over the cations. The mean bond length averages each kind of bond's median. The formation energy is from the elements' crystals and molecules, whose runs had their own cutoff and k-meshes, with no correction. The electrons' responses are plain r²SCAN's. The spectrum is of independent electrons on a finer mesh, with the empty bands raised by HSE06's shift. Tauc's line is fitted where α is 30,000 to 200,000 per cm, and no gap is given where it ends well below the cells' lowest transitions. The index is at 633 nm, from ε∞ in a finite field, with that spectrum's dispersion.", "check_against_measurements": {"summary": "Against measurements on dense films and bulk glasses of oxides and oxynitrides, this method's mean error, and its root-mean-square error in a change, were: density 1% low and 5% (45 cases); Young's modulus 18% low and 21% (29 cases); index 1% high and 3% (34 cases); dielectric constant κ 3% low and 37% (76 cases); Tauc gap 13% low and 23% (31 cases, and 1 with no value). Over amorphous materials of all sorts, they were 1% high and 2% for 50 bond lengths, and 1% high and 13% for 53 coordination numbers. No formation energy or thermal conductivity was compared.", "properties": {"density": {"bar": "met", "least_change_taken_as_resolved": "12%"}, "Young's modulus": {"bar": "missed, with an error in a change of 21% (23% among films), against a bar of 11% and 64% for predicting no change", "least_change_taken_as_resolved": "26%"}, "refractive index": {"bar": "missed, with an error in a change of 4.1% among films, against a bar of 3.5% and 19% for predicting no change", "least_change_taken_as_resolved": "7%"}, "dielectric constant κ": {"bar": "missed, with an error in a change of 37% (45% among films), against a bar of 15% and 90% for predicting no change", "least_change_taken_as_resolved": "57%"}, "Tauc gap": {"bar": "missed, with an error in a change of 23%, against a bar of 9% and 39% for predicting no change", "least_change_taken_as_resolved": "26%"}, "mean bond length": {"bar": "missed, with an error in a change of 2.7% among films, against a bar of 2% and 22% for predicting no change", "least_change_taken_as_resolved": "4%"}, "mean coordination number": {"bar": "missed, with an error in a change of 13% (15% among films), against a bar of 10% and 69% for predicting no change", "least_change_taken_as_resolved": "17%"}}}, "atoms_in_the_cell": {"Hf": 25, "Mg": 12, "O": 62}, "density_g_per_cm3": 7.965, "youngs_modulus_gpa": 140.056, "mean_coordination": 5.892, "mean_bond_length_angstrom": 2.079, "formation_energy_ev_per_atom": -3.519, "static_dielectric_constant": 17.291, "refractive_index": 1.992, "tauc_gap_ev": 5.637, "bulk_modulus_gpa": 136.046, "shear_modulus_gpa": 52.715, "electronic_dielectric_constant": 3.861, "hse06_gap_between_levels_at_gamma_ev": 5.409, "failures": [], "structure_from_the_learned_potential": {"cubic_cell_side_angstrom": 10.632, "positions_angstrom": {"Hf": [[3.081, 4.374, 4.377], [7.66, 2.841, 1.284], [5.971, 2.5, 3.923], [7.282, 5.473, 8.888], [4.941, 7.111, 5.995], [5.409, 8.51, 9.636], [3.015, 1.758, 6.484], [0.251, 7.609, 2.392], [0.674, 6.876, 8.861], [2.518, 9.263, 7.422], [5.477, 9.946, 2.079], [0.384, 3.641, 6.616], [7.819, 7.937, 3.126], [5.753, 0.271, 6.848], [7.976, 5.56, 5.634], [0.217, 6.676, 5.587], [10.216, 0.233, 1.434], [4.329, 6.981, 2.324], [2.528, 9.044, 4.011], [9.716, 5.372, 0.687], [2.347, 9.918, 0.079], [7.743, 0.218, 9.794], [3.66, 4.62, 8.423], [4.542, 1.439, 9.669], [7.955, 8.48, 6.793]], "Mg": [[3.163, 1.514, 2.46], [9.98, 0.675, 7.082], [1.372, 2.564, 9.658], [7.883, 2.542, 6.442], [8.275, 0.208, 4.28], [8.916, 2.875, 9.058], [8.414, 8.039, 10.404], [4.868, 4.105, 0.568], [9.156, 3.134, 3.932], [0.704, 1.188, 4.552], [0.679, 3.487, 2.135], [1.989, 5.545, 0.659]], "O": [[0.938, 7.95, 7.083], [0.585, 4.033, 0.166], [1.696, 2.77, 5.276], [1.379, 0.312, 6.565], [6.65, 9.646, 0.429], [2.306, 3.216, 7.754], [5.934, 3.559, 2.125], [4.117, 5.403, 6.678], [6.653, 7.054, 9.973], [10.561, 2.395, 8.184], [3.921, 10.598, 6.241], [3.843, 5.569, 1.107], [9.32, 9.799, 10.572], [9.131, 6.883, 6.739], [3.018, 0.239, 8.883], [0.59, 6.919, 0.292], [9.803, 4.635, 5.275], [8.947, 1.617, 0.226], [5.738, 10.464, 8.857], [4.774, 2.031, 7.671], [6.218, 7.53, 2.034], [2.592, 3.405, 2.697], [0.525, 5.548, 2.301], [0.723, 8.22, 4.346], [8.078, 1.266, 8.042], [9.681, 1.99, 5.569], [5.003, 1.026, 3.032], [4.38, 8.874, 3.32], [8.933, 7.156, 1.514], [4.263, 2.839, 5.078], [7.781, 1.794, 3.04], [1.674, 8.73, 9.253], [8.143, 4.201, 10.353], [10.517, 1.793, 2.848], [2.371, 7.512, 2.588], [7.296, 3.811, 4.876], [6.64, 6.425, 7.166], [0.454, 5.385, 7.514], [3.204, 8.196, 5.706], [1.194, 0.986, 0.303], [9.047, 4.045, 2.147], [4.093, 8.598, 0.512], [9.416, 9.489, 2.821], [6.939, 9.719, 3.417], [4.365, 5.968, 4.102], [1.05, 9.393, 1.55], [4.242, 8.118, 8.042], [2.225, 0.328, 3.708], [6.804, 7.045, 4.785], [7.848, 9.029, 8.648], [6.076, 9.002, 6.319], [5.487, 4.639, 9.331], [3.91, 0.509, 0.819], [1.653, 5.376, 5.18], [9.247, 6.395, 9.467], [6.368, 1.84, 10.516], [9.255, 6.834, 4.141], [3.481, 3.09, 10.106], [8.946, 9.929, 5.973], [6.756, 1.258, 5.449], [8.147, 4.167, 7.519], [2.412, 5.852, 9.281]]}}, "structure_relaxed_by_dft": {"cubic_cell_side_angstrom": 10.62, "positions_angstrom": {"Hf": [[3.085, 4.385, 4.386], [7.648, 2.838, 1.288], [5.962, 2.508, 3.918], [7.281, 5.46, 8.868], [4.929, 7.101, 5.977], [5.42, 8.492, 9.624], [3.012, 1.749, 6.453], [0.258, 7.607, 2.38], [0.674, 6.864, 8.852], [2.522, 9.245, 7.423], [5.479, 9.942, 2.074], [0.376, 3.635, 6.618], [7.82, 7.946, 3.128], [5.752, 0.27, 6.852], [7.978, 5.555, 5.605], [0.22, 6.674, 5.582], [10.214, 0.242, 1.419], [4.318, 6.988, 2.31], [2.518, 9.049, 4.015], [9.693, 5.366, 0.691], [2.355, 9.894, 0.081], [7.732, 0.213, 9.783], [3.656, 4.598, 8.407], [4.533, 1.43, 9.662], [7.916, 8.439, 6.781]], "Mg": [[3.16, 1.523, 2.459], [9.973, 0.661, 7.066], [1.37, 2.563, 9.644], [7.868, 2.538, 6.435], [8.253, 0.222, 4.287], [8.905, 2.861, 9.053], [8.39, 8.025, 10.399], [4.856, 4.104, 0.562], [9.139, 3.135, 3.927], [0.699, 1.199, 4.547], [0.682, 3.497, 2.133], [1.985, 5.539, 0.65]], "O": [[0.936, 7.943, 7.08], [0.578, 4.032, 0.154], [1.684, 2.777, 5.26], [1.373, 0.302, 6.551], [6.66, 9.622, 0.43], [2.3, 3.201, 7.73], [5.932, 3.578, 2.127], [4.117, 5.379, 6.656], [6.641, 7.02, 9.975], [10.544, 2.374, 8.176], [3.92, 10.578, 6.247], [3.839, 5.574, 1.091], [9.327, 9.778, 10.539], [9.123, 6.865, 6.734], [3.02, 0.219, 8.883], [0.587, 6.919, 0.295], [9.803, 4.629, 5.262], [8.938, 1.609, 0.226], [5.724, 10.454, 8.863], [4.764, 2.016, 7.661], [6.21, 7.552, 2.045], [2.603, 3.422, 2.695], [0.522, 5.544, 2.297], [0.721, 8.211, 4.335], [8.041, 1.257, 8.029], [9.658, 1.981, 5.56], [5.006, 1.042, 3.014], [4.354, 8.887, 3.297], [8.918, 7.142, 1.519], [4.266, 2.842, 5.071], [7.777, 1.792, 3.035], [1.688, 8.698, 9.251], [8.125, 4.192, 10.345], [10.514, 1.794, 2.837], [2.368, 7.497, 2.594], [7.298, 3.805, 4.867], [6.638, 6.417, 7.15], [0.452, 5.378, 7.509], [3.197, 8.182, 5.698], [1.195, 0.98, 0.286], [9.042, 4.037, 2.148], [4.094, 8.589, 0.514], [9.407, 9.48, 2.802], [6.928, 9.725, 3.422], [4.371, 5.975, 4.094], [1.076, 9.402, 1.58], [4.242, 8.096, 8.04], [2.246, 0.36, 3.74], [6.808, 7.065, 4.792], [7.79, 9.0, 8.642], [6.042, 8.987, 6.317], [5.486, 4.621, 9.306], [3.907, 0.504, 0.822], [1.661, 5.385, 5.185], [9.226, 6.387, 9.458], [6.359, 1.823, 10.525], [9.244, 6.825, 4.147], [3.47, 3.086, 10.087], [8.901, 9.909, 5.975], [6.742, 1.257, 5.438], [8.171, 4.153, 7.509], [2.411, 5.835, 9.265]]}}, "run_times": ["melt and quench on the learned potential PET-MAD-S 1.6 (with VASP's single points, to correct its pressure), 6 runs (99 to 101 atoms): 3,745 to 10,158 s each on 4 vCPUs (AMD EPYC, Intel Xeon).", "r²SCAN+rVV10 relaxation in VASP, 6 runs (99 to 101 atoms): 242 to 512 s each on 16 vCPUs (AMD EPYC, Intel Xeon).", "r²SCAN response to a field in VASP, 4 runs (99 to 101 atoms): 745 to 1,929 s each on 16 vCPUs (AMD EPYC, Intel Xeon).", "r²SCAN+rVV10 force constants in VASP, 4 runs (99 to 101 atoms): 468 to 816 s each on 16 vCPUs (AMD EPYC, Intel Xeon).", "r²SCAN+rVV10 elastic constants in VASP, 5 runs (99 to 101 atoms): 737 to 1,262 s each on 16 vCPUs (AMD EPYC, Intel Xeon).", "HSE06 levels in VASP, 4 runs (99 to 101 atoms): 170 to 598 s each on 16 vCPUs (AMD EPYC, Intel Xeon).", "r²SCAN optical spectrum in VASP, 4 runs (99 to 101 atoms): 441 to 832 s each on 16 vCPUs (AMD EPYC, Intel Xeon).", "r²SCAN+rVV10 elastic constants in VASP, with no result: 819 s on 16 vCPUs (Intel Xeon)."]}